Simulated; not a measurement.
{"formula": "BaLa2Cr2O7", "space_group": "I4/mmm", "property": "lattice thermal conductivity", "of": {"temperature_K": 600}, "method": {"name": "the phonons' Boltzmann equation with three-phonon, four-phonon and isotope scattering but none by spins, and wave-like tunnelling between branches, on forces from r²SCAN+U", "program": "The DFT code, phono3py 4.13 and FourPhonon 1.3, with our own scripts for the force constants"}, "notes": ["The crystal is taken as perfectly ordered, and any mixing of its elements on one kind of site, as in a solid solution, would usually lower the conductivity, and greatly if their masses differ widely.", "The conductivity is a mean over directions, for the perfect lattice as it is at 0 K, whether or not that survives to this temperature.", "The force constants were fitted to the forces in 40 randomly displaced supercells, with Born charges found by perturbation theory with PBEsol+U, on the crystal as relaxed in that.", "The strongest bonds set the cubic forces' share, which says little of a loosely held atom.", "The carriers' medians are weighted by the heat that each mode carries, and that of the free path needn't be the product of the other two. These medians follow whichever modes still carry the heat, so more scattering can raise them.", "Branches are counted from the lowest at each wavevector.", "The phonons' mesh has 726 wavevectors, and a listed mode's share of the heat is that of all its equivalent wavevectors together. The modes nearest Γ also stand for the longer waves that the mesh misses, so their shares, and those of the lowest frequencies, depend on the mesh. The four-phonon rates are sampled at random, so the lifetime and share of a mode that is scattered mostly that way can be far off.", "Tunnelling between branches is in the conductivity, and is left out of the shares of the heat and of the medians. Tunnelling isn't calculated again for any figure in grains, with one isotope or without four-phonon scattering.", "The grains' walls are taken to scatter every phonon.", "The heat capacity and the diffusivity too are the vibrations' alone.", "Wavevectors q are in the reciprocal axes of the conventional cell.", "The remaining notes are on the crystal's structure and ground state.", "In our tests on oxides, the gap in r²SCAN with a U missed measured ones by 0.5 eV on average, and was about as often too wide as too narrow.", "r²SCAN+U can choose the wrong magnetic order, or give one to a crystal that really has none."], "caution": "Some of these results are doubtful; see the notes after them.", "values": {"conductivity_W_per_m_K": 3.5, "conductivity_by_axis_W_per_m_K": {"a": 3.6, "b": 3.6, "c": 3.2}, "isotopically_pure_conductivity_W_per_m_K": 3.5, "conductivity_in_100_nm_grains_W_per_m_K": 2.6, "lattice_thermal_diffusivity_mm2_per_s": 1.2, "isochoric_heat_capacity_MJ_per_m3_K": 2.98, "heat_carriers": {"median_free_path_nm": 25, "median_speed_km_per_s": 3.5, "median_lifetime_ps": 7.2, "percent_of_heat_capacity_that_carries_half_the_heat": 0.41}, "frequency_below_which_heat_is_carried_cm-1": {"50%": 61, "90%": 291}, "percent_of_heat_by_frequency_cm-1": {"0 to 50": 37, "50 to 100": 34, "100 to 150": 10, "150 to 200": 2, "200 to 250": 3, "250 to 300": 4, "300 to 350": 3, "350 to 400": 4, "over 400": 3}, "percent_of_heat_by_branch": {"1": 22, "2": 27, "3": 18, "4": 2, "5": 3, "6": 2, "7 to 36": 25}, "modes_that_carry_the_most_heat": [{"branch": 3, "at": "q = (1/11, 0, 0)", "equivalent_wavevectors": 4, "frequency_cm-1": 50, "speed_km_per_s": 6.3, "lifetime_ps": 14, "percent_of_heat": 5.7}, {"branch": 2, "at": "q = (1/11, 0, 0)", "equivalent_wavevectors": 4, "frequency_cm-1": 28, "speed_km_per_s": 3.7, "lifetime_ps": 34, "percent_of_heat": 4.7}, {"branch": 3, "at": "q = (1/11, 0, 1/3)", "equivalent_wavevectors": 8, "frequency_cm-1": 62, "speed_km_per_s": 6.2, "lifetime_ps": 7.6, "percent_of_heat": 4.7}, {"branch": 1, "at": "q = (1/11, 0, 1/3)", "equivalent_wavevectors": 8, "frequency_cm-1": 35, "speed_km_per_s": 3.5, "lifetime_ps": 23, "percent_of_heat": 4.4}, {"branch": 2, "at": "q = (1/11, 0, 1/3)", "equivalent_wavevectors": 8, "frequency_cm-1": 35, "speed_km_per_s": 3.5, "lifetime_ps": 21, "percent_of_heat": 4.1}, {"branch": 2, "at": "q = (0, 0, 1/3)", "equivalent_wavevectors": 2, "frequency_cm-1": 20, "speed_km_per_s": 3.7, "lifetime_ps": 74, "percent_of_heat": 3.1}, {"branch": 1, "at": "q = (0, 0, 1/3)", "equivalent_wavevectors": 2, "frequency_cm-1": 20, "speed_km_per_s": 3.7, "lifetime_ps": 74, "percent_of_heat": 3.1}, {"branch": 1, "at": "q = (1/11, 0, 0)", "equivalent_wavevectors": 4, "frequency_cm-1": 28, "speed_km_per_s": 3.5, "lifetime_ps": 24, "percent_of_heat": 3.0}], "heat_capacity_weighted_anharmonic_linewidth_percent_of_frequency": 4.8, "cubic_forces_at_classical_thermal_displacements_percent_of_harmonic": 18, "four_phonon_percent_of_heat_carrying_phonons_scattering": 16, "tunnelling_percent_of_conductivity": 15}, "structure": {"cell": {"a": 3.938, "c": 20.298}, "sites": [["Ba", "2a", 0, 0, 0], ["La", "4e", 0, 0, 0.1809], ["Cr", "4e", 0, 0, 0.4019], ["O", "2b", 0, 0, 0.5], ["O", "4e", 0, 0, 0.298], ["O", "8g", 0, 0.5, 0.1053]], "relaxed_in": "r²SCAN+U (U = 1 eV on Cr)", "starting_structure": "a guess, made by putting other elements into another crystal's structure, and relaxing or resizing it with learned potentials"}, "ground_state": {"method": "r²SCAN+U", "program": "dft", "energy_above_hull_meV_per_atom": 0, "magnetic_order": "antiferromagnetic"}, "notes_on_the_results": {"notes": ["The forces are those of its antiferromagnetic order at 0 K. Its spins then have less symmetry than the crystal, so the fit averages the force constants over their domains, and misses the harmonic forces by 1.0%. Heat that the spins carry is left out, and so is their scattering of phonons. In our test at 300 K, MnF₂, MnO and MnTe, and NiO and Fe₂O₃ with a U, came out at 0.7 to 1.4 times their measured conductivities, but Cr₂O₃ at 3.4 times.", "The conductivity would be 19% higher without four-phonon scattering, and unchanged in the relaxation-time approximation.", "Our own correction for the longest sound waves, which phono3py's mesh samples poorly, gives 14% of the conductivity.", "At 600 K its phonons are strongly damped. Heat then also shifts their frequencies, which is left out, and can change the value by a third or more.", "A separate calculation of its harmonic spectrum, by frozen waves, found no imaginary mode at its own wavevectors."], "on_the_method": {"known_error": "In our test of r²SCAN near 300 K on 7 crystals with such strongly damped phonons, it was typically a factor of 1.4 from the measured value, and mostly too low. None of those was a metal or a magnet, or held hydrogen."}}, "run_times": {"this_property": ["Drawing of randomly displaced supercells: 2 s on 4 vCPUs (AMD EPYC).", "r²SCAN+U single point, 44 runs (spin-polarised): from 34 s (72 atoms, 4 k-points) to 4.9 min (120 atoms, 2×2×2 k-mesh) on 16 vCPUs, summing to 77 min.", "PBEsol+U single point (24 atoms, 36 k-points, spin-polarised): 21 s on 4 vCPUs (AMD EPYC).", "PBEsol+U single point (24 atoms, 189 k-points, spin-polarised): 15 s on 16 vCPUs (AMD EPYC).", "PBEsol+U relaxation (24 atoms, 36 k-points, spin-polarised, 8 steps): 42 s on 16 vCPUs (AMD EPYC).", "PBEsol+U single point with band energies, 2 runs (24 atoms, 189 k-points, spin-polarised): 21 s (bands at 9 k-points) and 24 s (bands at 44 k-points) on 16 vCPUs (AMD EPYC).", "PBEsol+U DFPT permittivity and Born charges with their ground state (24 atoms, 48 k-points, 256-point k-mesh for the field's response in a reduced basis, spin-polarised): 4.1 min on 16 vCPUs (AMD EPYC).", "phono3py and FourPhonon, phonon Boltzmann transport with three-phonon scattering and randomly sampled four-phonon processes, after a fit of force constants to given forces (12 atoms, 726 three-phonon q-points): 4.1 min on 16 vCPUs (Intel Xeon).", "Together these used 23 vCPU-hours."]}}